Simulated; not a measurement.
{"formula": "Rb4PoO", "space_group": "Cmcm", "property": "electric field gradients and quadrupole couplings", "method": {"name": "r²SCAN+rVV10", "program": "dft", "known_error": "In our tests on 74 crystals, 83 quadrupole couplings of various elements lay typically 10% from the measured ones, and within 25% four times in five, though small ones can be far off."}, "notes": ["The gradients are for atoms at rest. Vzz is the tensor's principal value of largest size. A coupling is the size of eQVzz/h, for the isotope's tabulated quadrupole moment Q (Stone, IAEA, INDC(NDS)-0833, 2021). A site's number counts its element's sites in the structure's order.", "Spin–orbit coupling is left out, which can move the gradients at and beside Po. In our tests it moved some heavy elements' by next to nothing, and Bi's in Bi₂Se₃ by over half.", "We haven't compared a gradient at Po with measurement, so the known error doesn't cover it.", "The remaining notes are on the crystal's structure and ground state.", "Nearly all the compounds of Po from which the hull is built are copies of like elements' compounds, so a missing competing phase is likelier than usual."], "caution": "Some of these results are doubtful; see the notes after them.", "values": {"sites": {"Rb1": {"Vzz_1e21_V_per_m2": -15.9, "asymmetry": 0.06, "Vzz_axis": "towards a neighbouring O", "isotope": "87Rb", "quadrupole_coupling_size_MHz": 51.4, "highest_NQR_line_MHz": 25.7}, "Rb2": {"Vzz_1e21_V_per_m2": -11.6, "asymmetry": 0.18, "Vzz_axis": "along a (towards a neighbouring O)", "isotope": "87Rb", "quadrupole_coupling_size_MHz": 37.3, "highest_NQR_line_MHz": 18.8}, "Rb3": {"Vzz_1e21_V_per_m2": -5.56, "asymmetry": 0.23, "Vzz_axis": "at 14° to its shortest bond (to O)", "isotope": "87Rb", "quadrupole_coupling_size_MHz": 18.0, "highest_NQR_line_MHz": 9.06}, "Po": {"Vzz_1e21_V_per_m2": -9.0, "asymmetry": 0.87}, "O": {"Vzz_1e21_V_per_m2": 2.07, "asymmetry": 0.6, "isotope": "17O", "quadrupole_coupling_size_MHz": 1.28, "highest_NQR_line_MHz": 0.362}}}, "structure": {"cell": {"a": 5.75, "b": 19.111, "c": 7.939}, "sites": [["Rb", "4a", 0, 0, 0], ["Rb", "4c", 0, 0.4203, 0.25], ["Rb", "8f", 0, 0.1899, 0.5074], ["Po", "4c", 0, 0.6229, 0.25], ["O", "4c", 0, 0.8975, 0.25]], "relaxed_in": "r²SCAN+rVV10", "starting_structure": "a guess, made by putting other elements into another crystal's structure, with its cell estimated from like compounds, by learned potentials and a fit to DFT's volumes"}, "ground_state": {"method": "r²SCAN+rVV10", "program": "dft", "energy_above_hull_meV_per_atom": 16, "magnetic_order": "none"}, "notes_on_the_results": {"notes": ["Where the asymmetry is near 1, Vzz's sign and axis say little.", "The remaining notes are on the crystal's structure and ground state.", "Spin–orbit coupling narrows the gap in r²SCAN+rVV10 little, if at all. In our tests on such compounds of Pb, Bi or Po, that gap was typically 20 to 30% narrower than HSE06's, which may itself be too wide."]}, "run_times": {"this_property": ["r²SCAN+rVV10 single point with electric field gradients (12 atoms, 120 k-points): 24 s on 4 vCPUs (AMD EPYC)."]}}